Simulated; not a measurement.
{"formula": "C12H26Cl2N2O4Pd", "space_group": "P-1", "property": "orbital make-up of the electronic states", "method": {"name": "r²SCAN+rVV10, with Löwdin's projections of the states", "program": "our DFT code", "known_error": "In our tests on 61 crystals, our DFT code and VASP agreed within 0.05 eV on a centre and 1 point on a share nine times in ten, but another choice of orbitals often changes a share by 10 to 60% of itself, and typically moves a centre by 0.1 eV, or by 0.3 for an early metal's d and 0.7 for a metal's p."}, "notes": ["Our DFT code projects the states on free atoms' orbitals, made orthogonal by Löwdin's method, and our own script averages over energy, so counts and shares are approximate.", "A shell's centre is the mean energy of the middle 80% of its filled states, over all its element's atoms, and its marks are the means around their 10% and 90% points. Its count includes its share of the bonds, so a formally empty shell has one too.", "Energies are from the valence-band top, and states are counted down to −12 eV. A shell may have gaps between its marks, so its centre is a mean and needn't be a level. Weight in a distant band can pull a mark far out, and the centre too.", "The shares of the highest filled and the lowest empty state are means over any states that are degenerate with them. Those within 0.3 eV can differ, since a flatter band nearby can outweigh that state.", "The rest of the states lies in shells that aren't named, such as most elements' outer s, or in no orbital, as between the atoms. Most metals' empty p shells aren't projected on, so their neighbours' counts and shares take in part of that weight.", "The remaining notes are on the crystal's structure and ground state.", "In a crystal of molecules, the gap in r²SCAN+rVV10 was typically 35 to 45% narrower than by G₀W₀ in our tests."], "caution": "Some of these results are doubtful; see the notes after them.", "values": {"filled_shells": {"N 2p": {"electrons_per_atom": 3.7, "centre_eV": -5.99, "lower_mark_eV": -10.0, "upper_mark_eV": -2.1}, "H 1s": {"electrons_per_atom": 0.7, "centre_eV": -5.63, "lower_mark_eV": -10.3, "upper_mark_eV": -2.1}, "Pd 4d": {"electrons_per_atom": 8.8, "centre_eV": -1.37, "lower_mark_eV": -4.3, "upper_mark_eV": -0.1}, "C 2p": {"electrons_per_atom": 2.8, "centre_eV": -5.75, "lower_mark_eV": -8.9, "upper_mark_eV": -2.9}, "O 2p": {"electrons_per_atom": 4.5, "centre_eV": -3.93, "lower_mark_eV": -8.7, "upper_mark_eV": -0.8}, "Cl 3p": {"electrons_per_atom": 5.6, "centre_eV": -2.15, "lower_mark_eV": -3.9, "upper_mark_eV": -0.5}}, "shares_within_0.3_eV_of_the_valence_band_top_percent": {"Pd 4d": 62, "Cl 3p": 22, "O 2p": 7, "N 2p": 1, "C 2p": 1, "H 1s": 1, "the rest": 5}, "shares_within_0.3_eV_of_the_conduction_band_bottom_percent": {"Pd 4d": 45, "Cl 3p": 23, "N 2p": 16, "H 1s": 3, "C 2p": 2, "the rest": 10}, "shares_of_the_highest_filled_state_percent": {"Pd 4d": 66, "O 2p": 12, "Cl 3p": 7, "N 2p": 3, "H 1s": 2, "C 2p": 2, "the rest": 8}, "shares_of_the_lowest_empty_state_percent": {"Pd 4d": 45, "Cl 3p": 23, "N 2p": 15, "H 1s": 5, "C 2p": 1, "the rest": 10}}, "structure": {"cell": {"a": 6.521, "b": 7.73, "c": 7.763, "alpha": 84.04, "beta": 81.16, "gamma": 87.53}, "sites": [["N", "2i", 0.257, 0.8539, 0.9033], ["H", "2i", 0.0328, 0.5103, 0.6484], ["H", "2i", 0.0604, 0.022, 0.6346], ["H", "2i", 0.1168, 0.373, 0.8253], ["H", "2i", 0.1354, 0.6074, 0.9744], ["H", "2i", 0.205, 0.2923, 0.4445], ["H", "2i", 0.2003, 0.7322, 0.6863], ["H", "2i", 0.2669, 0.9784, 0.4644], ["H", "2i", 0.3253, 0.5374, 0.234], ["H", "2i", 0.3745, 0.3997, 0.555], ["H", "2i", 0.3781, 0.922, 0.9288], ["H", "2i", 0.4089, 0.6105, 0.9344], ["H", "2i", 0.41, 0.7559, 0.2087], ["H", "2i", 0.4565, 0.8071, 0.6738], ["Pd", "1a", 0, 0, 0], ["C", "2i", 0.07, 0.375, 0.6955], ["C", "2i", 0.2276, 0.9993, 0.6034], ["C", "2i", 0.2503, 0.3055, 0.573], ["C", "2i", 0.2694, 0.6774, 0.9962], ["C", "2i", 0.2854, 0.6729, 0.1894], ["C", "2i", 0.2918, 0.8393, 0.7112], ["O", "2i", 0.1053, 0.7296, 0.2981], ["O", "2i", 0.335, 0.145, 0.6404], ["Cl", "2i", 0.2215, 0.1768, 0.108]], "relaxed_in": "r²SCAN+rVV10", "starting_structure": "a measured one from the Crystallography Open Database"}, "ground_state": {"method": "r²SCAN+rVV10", "program": "our DFT code", "energy_above_hull_meV_per_atom": 202, "magnetic_order": "none"}, "notes_on_the_results": {"notes": ["What a shell has below the lowest energy that is counted, as in the 2s bands of N, O and F, is left out, so its count can be short. That limit may run through a band here, so the marks and centres of N 2p and H 1s may depend on it."]}, "run_times": {"this_property": ["Our DFT code, r²SCAN+rVV10 single point with density of states (47 atoms, 4×4×4 k-mesh, 576-point k-mesh for the density of states): 2.2 min on 16 vCPUs (Intel Xeon)."]}}